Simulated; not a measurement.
{"reaction": "AlH3(NEtMe2) + NH3 → AlH2(NH2)(NEtMe2) + H2", "what": "Exchange of H in (ethyldimethylamine)trihydridoaluminium (DMEAA) with NH3, in the gas", "ligands": {"NEtMe2": "ethyldimethylamine", "NH2": "amido"}, "about": "Each species is calculated as one uncharged molecule in vacuum, in its lowest form found, whatever its form in a real solid, liquid or vapour. Molecules are chosen to fill series, and some have never been made.", "series": ["Exchange of H in AlH3(NEtMe2) with a co-reactant, in the gas"], "method": {"program": "The DFT code, in Gaussian basis sets, with all electrons and scalar relativity (X2C).", "structures": "Shapes, conformers and spins were searched with the learned potential OrbMol-v2. The lowest few of each spin were then relaxed in PBE0-D3(BJ), which also gave the harmonic vibrations. That used x2c-TZVPPall on C and H, and the energies' basis on other atoms.", "energies": "Single points on those structures, each with a search for lower electronic states, in x2c-TZVPPall (quadruple zeta from K on) with added diffuse functions, and with no counterpoise correction. Open shells are unrestricted, and so is a singlet where that lowers it. Each species has the spin that is lowest in ωB97M-V, which is the main method. ωB97M(2) is a double hybrid.", "CCSD(T)": "On restricted Hartree–Fock orbitals, in x2c-TZVPPall, plus MP2's change on going to x2c-QZVPPall with added diffuse functions. Hf to Hg instead have cc-pwCVTZ-PP and cc-pwCVQZ-PP, with core potentials. The valence is correlated, with any shells just under it, and the rest is frozen. It isn't extrapolated to a complete basis.", "thermal_terms": "An ideal gas at 1 bar, of rigid rotors with PBE0-D3(BJ)'s unscaled harmonic vibrations. The entropy of modes under about 100 cm⁻¹ is damped by Grimme's formula. Only one conformer counts, so entropies and free energies of floppy molecules are rough. All the methods share these terms, and the spin–orbit shift.", "charges_and_bond_orders": "Intrinsic charges and spin populations come from the DFT code's own form of intrinsic atomic orbitals, and bond orders are Wiberg–Mayer indices in similar orbitals.", "spin_orbit_coupling": "Only degenerate radicals' first-order lowering is counted, from their PBE0 orbitals, or for a free atom from the DFT code's built-in PBE atom."}, "check_against_measurements": "This reaction counts as unchecked, as the check had too few cases like it. On 30 measured exchange enthalpies (nearly all the mean, per ligand, of replacing all of a centre's halides, methyls or hydrides with HF or water), ωB97M-V is off by a mean of 5 kJ/mol (11%), and passes the marks that were set beforehand.", "check_of_the_search": "Of 139 random reactions that were searched again, with 2.5 times the effort and other random starts, 0 of 263 species and 2 of 32 saddles came out over 4 kJ/mol lower. The largest fall in a barrier was 41 kJ/mol (13%). The reaction enthalpies moved by a mean of 0.1 kJ/mol (0.04%). That leaves out 1 whose repeat hadn't ended.", "products_less_reactants": {"enthalpy_at_298_K_kJ_per_mol": {"ωB97M-V": -64.8, "PBE0-D3(BJ)": -59.5, "r²SCAN-D4": -68.6, "ωB97M(2)": -63.6, "CCSD(T)": -66.9}, "agreement": "The 5 values agree on its sign. They span 9 kJ/mol, or 14% of ωB97M-V's.", "its_parts_kJ_per_mol": {"ωB97M-V electronic energy": -53.8, "spin–orbit shift": 0.0, "PBE0-D3(BJ) zero-point energy": -14.1, "heating to 298 K": 3.1}, "PBE0-D3(BJ)_entropy_at_298_K_J_per_mol_K": -36, "ωB97M-V_Gibbs_energy_at_1_bar_kJ_per_mol": {"298 K": -54, "500 K": -47, "700 K": -42}, "D3(BJ)_dispersion's_part_of_PBE0's_value_kJ_per_mol": -4.2}, "barrier": {"path": "One step, in the reactant's spin, in which one molecule of the co-reactant binds to the centre, and passes a hydrogen to the leaving ligand's donor atom. No other mechanism was searched, and one may be faster. Any complex of the two reactants isn't calculated here. Where a Lewis acid meets a base such as NH3 or H2O, the barrier from their complex can be higher by 100 kJ/mol or more.", "search": "It's the lowest found in 32 tries with the learned potential OrbMol-v2, refined in PBE0-D3(BJ). Only the potential's own saddle, which lies close by, was followed downhill to both sides.", "check_against_measurements": "This kind of step is unchecked, as the check had no such case. A check on 9 measured activation energies (of β-hydride elimination from alkyls of B, Al and Ga, and of the decay of SiH4, Si2H6 and GeH4) missed its marks, as only 5 gave a saddle in PBE0. With ωB97M-V added for such saddles, 9 of the same cases give one, and ωB97M-V is off by a mean of 10 kJ/mol (6.3%), and most on Si2H6, whose saddle lies under its products. Its changes between like molecules are 83% off, and too few are clear for a verdict.", "from_the_separate_reactants_to_the_saddle_without_tunnelling": {"enthalpy_at_298_K_kJ_per_mol": {"ωB97M-V": 73.9, "PBE0-D3(BJ)": 61.7, "r²SCAN-D4": 56.0, "ωB97M(2)": 79.3, "CCSD(T)": 78.2}, "agreement": "The 5 values agree on its sign. They span 23 kJ/mol, or 32% of ωB97M-V's.", "its_parts_kJ_per_mol": {"ωB97M-V electronic energy": 82.7, "spin–orbit shift": 0.0, "PBE0-D3(BJ) zero-point energy": -4.4, "heating to 298 K": -4.4}, "PBE0-D3(BJ)_entropy_at_298_K_J_per_mol_K": -152, "ωB97M-V_Gibbs_energy_at_1_bar_kJ_per_mol": {"298 K": 119, "500 K": 150, "700 K": 180}, "D3(BJ)_dispersion's_part_of_PBE0's_value_kJ_per_mol": -7.8}, "saddle_in_PBE0-D3(BJ)": {"imaginary_wavenumber_cm⁻¹": 1113, "breaking": [{"bond": "N–H", "length_Å": 1.406, "order": 0.33}, {"bond": "Al–H", "length_Å": 1.967, "order": 0.24}], "forming": [{"bond": "H–H", "length_Å": 0.969, "order": 0.47}, {"bond": "Al–N", "length_Å": 1.936, "order": 0.5}], "moving_hydrogen's_intrinsic_charge_e": 0.2, "centre's_intrinsic_charge_e": 0.77, "atoms_Å": "Al 0.000 0.000 0.000; H -0.452 -0.700 -1.371; H 0.240 1.949 -0.112; H 0.623 -0.707 1.298; C 4.322 1.060 -0.198; C 2.855 0.920 0.165; N 2.004 0.213 -0.808; C 2.442 -1.170 -1.003; C 1.950 0.904 -2.095; H 4.831 1.606 0.597; H 4.469 1.620 -1.123; H 4.819 0.095 -0.298; H 2.748 0.385 1.111; H 2.409 1.907 0.306; H 2.489 -1.670 -0.036; H 1.710 -1.684 -1.626; H 3.420 -1.220 -1.490; H 1.209 0.411 -2.725; H 2.917 0.887 -2.606; H 1.641 1.937 -1.937; N -1.621 0.833 0.654; H -0.637 1.751 0.247; H -2.472 0.803 0.110; H -1.851 0.815 1.637"}}, "rates": {"method": "Transition-state theory for this one path, with no tunnelling or recrossing, for a free precursor molecule in 100 Pa of the co-reactant. It's capped where the step or its reverse would outrun the collisions of hard spheres 5 Å across. Where the two bind by over about 90 kJ/mol, most of the precursor can be held as their complex, and reacts more slowly than this. It's the forward rate alone, in the high-pressure limit, so a small molecule at a reactor's pressure can be far slower, and a surface far faster. The rates aren't checked against measurements, and an error of 10 kJ/mol changes one 8-fold at 300 °C. The methods share their entropies, whose error can be tenfold too, and isn't in the spread.", "200 °C": {"log10_of_the_rate_per_s": {"ωB97M-V": -6.1, "PBE0-D3(BJ)": -4.8, "r²SCAN-D4": -4.2, "ωB97M(2)": -6.7, "CCSD(T)": -6.6}, "spread_across_methods_in_powers_of_ten": 2.6, "in_ωB97M-V": {"set_by": "the saddle", "ΔH_kJ_per_mol": 75, "log10_of_the_prefactor_of_exp(−ΔH/RT)_per_s": 2.1}}, "300 °C": {"log10_of_the_rate_per_s": {"ωB97M-V": -4.6, "PBE0-D3(BJ)": -3.5, "r²SCAN-D4": -3.0, "ωB97M(2)": -5.1, "CCSD(T)": -5.0}, "spread_across_methods_in_powers_of_ten": 2.1, "in_ωB97M-V": {"set_by": "the saddle", "ΔH_kJ_per_mol": 76, "log10_of_the_prefactor_of_exp(−ΔH/RT)_per_s": 2.3}}, "400 °C": {"log10_of_the_rate_per_s": {"ωB97M-V": -3.5, "PBE0-D3(BJ)": -2.6, "r²SCAN-D4": -2.2, "ωB97M(2)": -4.0, "CCSD(T)": -3.9}, "spread_across_methods_in_powers_of_ten": 1.8, "in_ωB97M-V": {"set_by": "the saddle", "ΔH_kJ_per_mol": 77, "log10_of_the_prefactor_of_exp(−ΔH/RT)_per_s": 2.4}}}, "species": [{"species": "AlH3(NEtMe2)", "name": "(ethyldimethylamine)trihydridoaluminium (DMEAA)", "formula": "C4H14AlN", "spin": "singlet", "starts_relaxed": {"by the learned potential": 40, "by DFT, until clearly higher": 2}, "in_PBE0-D3(BJ)": {"bonds_to_the_centre": [{"ligand": "H", "count": 3, "distances_Å": {"Al–H": 1.605}, "bond_order": 0.91, "relaxed_force_constant_N_per_m": 190, "ligand's_intrinsic_charge_e": -0.26}, {"ligand": "NEtMe2", "count": 1, "distances_Å": {"Al–N": 2.06}, "bond_order": 0.42, "relaxed_force_constant_N_per_m": 115, "ligand's_intrinsic_charge_e": 0.28}], "angles_degrees": {"H–Al–H": [116, 117], "H–Al–N": [99, 104]}, "centre's_charge_e": {"intrinsic": 0.5, "Bader": 2.27}, "dipole_moment_D": 5.17, "highest_filled_level_eV": -7.27, "orbital_gap_eV": 6.86, "zero_point_energy_kJ_per_mol": 452.9, "entropy_at_298_K_J_per_mol_K": 386, "strongest_harmonic_infrared_bands_[cm⁻¹,km/mol]": [[757, 619], [784, 239], [1824, 592], [1847, 70], [3032, 73]], "atoms_Å": "Al 0.000 0.000 0.000; H -0.655 -0.649 -1.313; H -0.243 1.567 0.247; H 0.055 -0.947 1.291; C 2.912 0.408 1.680; C 2.808 0.899 0.254; N 1.960 0.068 -0.630; C 2.474 -1.302 -0.742; C 1.944 0.688 -1.962; H 3.477 1.139 2.261; H 3.436 -0.545 1.754; H 1.928 0.295 2.135; H 2.369 1.899 0.241; H 3.805 0.967 -0.201; H 2.430 -1.796 0.226; H 1.845 -1.856 -1.438; H 3.506 -1.299 -1.109; H 1.319 0.096 -2.629; H 2.960 0.752 -2.366; H 1.523 1.690 -1.886"}}, {"species": "NH3", "name": "ammonia", "formula": "H3N", "smiles": "N", "spin": "singlet"}, {"species": "AlH2(NH2)(NEtMe2)", "name": "amido(ethyldimethylamine)dihydridoaluminium", "formula": "C4H15AlN2", "spin": "singlet", "starts_relaxed": {"by the learned potential": 48, "by DFT, until clearly higher": 3}, "in_PBE0-D3(BJ)": {"bonds_to_the_centre": [{"ligand": "H", "count": 2, "distances_Å": {"Al–H": 1.604}, "bond_order": 0.88, "relaxed_force_constant_N_per_m": 190, "ligand's_intrinsic_charge_e": -0.27}, {"ligand": "NH2", "count": 1, "distances_Å": {"Al–N": 1.811}, "bond_order": 0.83, "relaxed_force_constant_N_per_m": 286, "ligand's_intrinsic_charge_e": -0.46}, {"ligand": "NEtMe2", "count": 1, "distances_Å": {"Al–N": 2.066}, "bond_order": 0.36, "relaxed_force_constant_N_per_m": 108, "ligand's_intrinsic_charge_e": 0.24}], "angles_degrees": {"H–Al–H": [120], "H–Al–N": [98, 116], "N–Al–N": [103]}, "centre's_charge_e": {"intrinsic": 0.78, "Bader": 2.35}, "dipole_moment_D": 4.35, "highest_filled_level_eV": -6.42, "orbital_gap_eV": 6.05, "zero_point_energy_kJ_per_mol": 503.1, "entropy_at_298_K_J_per_mol_K": 412, "strongest_harmonic_infrared_bands_[cm⁻¹,km/mol]": [[379, 108], [722, 372], [773, 266], [1822, 320], [1835, 142]], "atoms_Å": "Al 0.000 0.000 0.000; H 0.931 -0.416 1.239; H -1.303 0.905 0.242; N -0.139 -1.231 -1.321; H -0.981 -1.342 -1.863; H 0.332 -2.120 -1.276; C 2.257 3.678 -0.184; C 1.388 2.497 0.201; N 1.223 1.446 -0.824; C 2.496 0.807 -1.172; C 0.567 1.950 -2.034; H 3.283 3.381 -0.408; H 1.861 4.223 -1.041; H 2.296 4.374 0.655; H 0.381 2.835 0.458; H 1.791 2.001 1.087; H 2.286 -0.040 -1.825; H 2.974 0.442 -0.263; H 3.166 1.501 -1.686; H 1.200 2.666 -2.565; H 0.356 1.104 -2.687; H -0.374 2.427 -1.760"}}, {"species": "H2", "name": "hydrogen", "formula": "H2", "smiles": "[H][H]", "spin": "singlet"}], "run_times": ["search over shapes, conformers and spins, with the learned potential OrbMol-v2, 4 runs (2 to 22 atoms): 10 to 106 s each on 4 vCPUs (AMD EPYC, Intel Xeon).", "PBE0-D3(BJ) relaxations and vibrations, in the DFT code, 2 runs (20 to 22 atoms): 147 to 212 s each on 8 vCPUs (AMD EPYC).", "single points in four functionals, with PBE0's charges and bond orders, in the DFT code, 3 runs (20 to 24 atoms): 98 to 113 s each on 8 vCPUs (AMD EPYC).", "PBE0-D3(BJ) relaxations and vibrations, in the DFT code, 2 runs (2 to 4 atoms): 3 to 7 s each on 4 vCPUs (AMD EPYC).", "single points in four functionals, with PBE0's charges and bond orders, in the DFT code, 2 runs (2 to 4 atoms): 10 to 15 s each on 4 vCPUs (AMD EPYC).", "CCSD(T) in a triple-zeta basis, and MP2 in a quadruple-zeta one, in the DFT code, 2 runs (20 to 22 atoms): 184 to 359 s each on 16 vCPUs (AMD EPYC).", "CCSD(T) in a triple-zeta basis, and MP2 in a quadruple-zeta one, in the DFT code, 2 runs (2 to 4 atoms): 3 s each on 4 vCPUs (AMD EPYC).", "search for the saddle point, with the learned potential OrbMol-v2 (24 atoms): 645 s on 4 vCPUs (AMD EPYC).", "PBE0-D3(BJ) saddle search and vibrations, in the DFT code (24 atoms): 135 s on 8 vCPUs (AMD EPYC).", "CCSD(T) in a triple-zeta basis, and MP2 in a quadruple-zeta one, in the DFT code (24 atoms): 251 s on 32 vCPUs (AMD EPYC)."]}